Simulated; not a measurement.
{"formula": "Mg(OH)2", "space_group": "P-3m1", "property": "infrared spectrum", "method": {"name": "r²SCAN+rVV10, from the harmonic vibrations at Γ and the Born charges, with the response to a field in r²SCAN", "program": "dft", "known_error": "In our tests of r²SCAN on 200 measured infrared and Raman lines of 41 crystals, half of the frequencies were within 1.6% and nine in ten within 7%, soft ones worst, but no intensity was compared with a measurement."}, "notes": ["By symmetry, the optical modes are 2A1g + 2Eg, seen in Raman spectra alone; and 2A2u + 2Eu, seen in infrared spectra alone.", "The lines are at their harmonic, transverse frequencies. Stability away from Γ wasn't calculated. Intensities are areas, averaged over directions and for a mole of the formula as it's written. A relative one has the largest as 100, and is null where symmetry forbids the line. Brackets give the direction of the field that is absorbed. Only the main shares of the kinetic energy are given.", "Harmonic stretches of bonds to H lie several per cent above the real ones.", "The remaining notes are on the crystal's structure and ground state.", "The gap in r²SCAN+rVV10 is typically 20 to 30% too narrow, by our tests."], "caution": "The crystal's structure or ground state is in some doubt; see the notes after the results.", "values": {"infrared_active_lines": 4, "strongest_line_cm-1": 410, "its_intensity_km_per_mol": 1081, "total_intensity_km_per_mol": 2200, "highest_polar_longitudinal_frequency_cm-1": 3844, "lines": [{"frequency_cm-1": 292, "symmetry": "Eg", "relative_intensity": null, "raman_active": true, "kinetic_energy": "O 99%", "motion": "shifts OH groups"}, {"frequency_cm-1": 381, "symmetry": "Eu (⊥ c)", "relative_intensity": 49, "raman_active": false, "kinetic_energy": "Mg 58%, O 38%", "motion": "stretches Mg–O"}, {"frequency_cm-1": 410, "symmetry": "Eu (⊥ c)", "relative_intensity": 100, "raman_active": false, "kinetic_energy": "H 93%", "motion": "turns OH groups"}, {"frequency_cm-1": 467, "symmetry": "A1g", "relative_intensity": null, "raman_active": true, "kinetic_energy": "O 94%", "motion": "shifts OH groups"}, {"frequency_cm-1": 490, "symmetry": "A2u (∥ c)", "relative_intensity": 26, "raman_active": false, "kinetic_energy": "Mg 58%, O 40%", "motion": "stretches Mg–O"}, {"frequency_cm-1": 863, "symmetry": "Eg", "relative_intensity": null, "raman_active": true, "kinetic_energy": "H 99%", "motion": "turns OH groups"}, {"frequency_cm-1": 3778, "symmetry": "A1g", "relative_intensity": null, "raman_active": true, "kinetic_energy": "H 94%", "motion": "stretches O–H"}, {"frequency_cm-1": 3823, "symmetry": "A2u (∥ c)", "relative_intensity": 29, "raman_active": false, "kinetic_energy": "H 94%", "motion": "stretches O–H"}]}, "structure": {"cell": {"a": 3.134, "c": 4.612}, "sites": [["Mg", "1a", 0, 0, 0], ["O", "2d", "1/3", "2/3", 0.2249], ["H", "2d", "1/3", "2/3", 0.4333]], "relaxed_in": "r²SCAN+rVV10", "starting_structure": "a measured one from the Crystallography Open Database"}, "measured": ["The measured highest infrared-active phonon that isn't an LO mode is 3698 cm⁻¹, at 295 K, by infrared spectroscopy (quoted by Mockenhaupt, thesis, 1999).", "A measured frequency includes anharmonicity, which a harmonic one leaves out, and a mode that the measurement doesn't see can lie higher."], "ground_state": {"method": "r²SCAN+rVV10", "program": "dft", "energy_above_hull_meV_per_atom": 0, "magnetic_order": "none"}, "notes_on_the_results": {"notes": ["Only a few kinds of bond are examined in naming a mode's motion, so it may also stretch others. The measured lines, matched by symmetry and order, are from Suslu et al. (PMC4742812).", "The Born charges, as means over directions and each element's atoms, are 2.03 for Mg, −1.42 for O and 0.41 for H.", "The remaining notes are on the crystal's structure and ground state.", "Learned potentials relaxed some other structures of this formula and put them higher, and DFT didn't calculate them, so one may still be lower."]}, "run_times": {"this_property": ["r²SCAN+rVV10 finite-difference Γ-point phonons with their ground state (5 atoms, 288 k-points): 17 s on 4 vCPUs (Intel Xeon).", "r²SCAN DFPT permittivity and Born charges with their ground state (5 atoms, 288 k-points, further k-points of its own for the field's response): 7 s on 4 vCPUs (AMD EPYC).", "Together these used 96 vCPU-seconds."]}}